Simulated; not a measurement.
{"formula": "ScMg2Rh", "space_group": "I4/mmm", "property": "relaxed structure and formation energy", "method": {"name": "r²SCAN", "program": "dft", "known_error": "On alloys and other crystals with few anions or none in our tests, it missed measured formation enthalpies by 0.05 eV per atom and volumes by 1.5% on average. Its competing phases and elements may have used any of our builds. Put on one zero, their energies agreed within 0.13 meV per atom in nine of ten, but about one magnetic run in fifty ended in another state."}, "notes": ["A learned potential took the relaxation's first steps, and DFT finished it. No distortion of lower symmetry was looked for, except any that an order of spins or orbitals brings, so the crystal may be unstable against one.", "The hull is built from a list of measured and predicted phases of these elements, in the same method. Most of those were relaxed by a learned potential and then loosely by DFT, which in a few left the potential's cell as it was.", "In our tests the cohesive energies of 22 transition metals missed by 0.4 eV per atom on average, and a compound carries its elements' errors in proportion.", "The states at the Fermi level are averaged over about 0.1 eV.", "A label such as Mg1 counts that element's sites, in the structure's order.", "The formation energy is relative to hcp Sc (ferromagnetic in r²SCAN, unlike the real metal; the moments lower that metal by about 40 meV per Sc atom), hcp Mg and fcc Rh.", "Our list of phases has no other structure of this formula, so none was compared."], "values": {"formation_energy_eV_per_atom": -0.487, "energy_above_hull_meV_per_atom": 50, "cohesive_energy_eV_per_atom": 3.71, "band_gap_eV": 0.0, "states_at_fermi_level_per_eV_per_atom": 0.37, "unenhanced_sommerfeld_coefficient_mJ_per_K2_per_mol_of_atoms": 0.88, "density_g_per_cm3": 4.23, "volume_Å3_per_atom": 19.3, "magnetic_order": "none", "dimensions_of_bonding": 3, "is_polar": false, "nearest_neighbours_Å": {"Sc–Rh": 2.69, "Mg–Rh": 2.76, "Mg–Mg": 3.16}, "neighbours": {"Sc": "4 Rh at 2.69 Å and 9 Mg (1 at 3.09, 4 at 3.18 and 4 at 3.24 Å)", "Mg1": "8 Mg (4 at 3.16 and 4 at 3.18 Å) and 4 Sc at 3.24 Å [cuboctahedron]", "Mg2": "4 Rh at 2.76 Å, 5 Sc (1 at 3.09 and 4 at 3.18 Å) and 4 Mg at 3.16 Å", "Rh": "4 Sc at 2.69 Å, 4 Mg at 2.76 Å and 4 Rh at 3.18 Å"}, "lowest_mixture_of_other_formulas": [{"formula": "ScRh", "space_group": "Pm-3m", "share_of_atoms": 0.5, "formation_energy_eV_per_atom": -1.075, "structure_is_from": "the Materials Project"}, {"formula": "Mg", "share_of_atoms": 0.5}], "energy_above_that_mixture_meV_per_atom": 50}, "structure": {"cell": {"a": 4.494, "c": 15.293}, "sites": [["Sc", "4e", 0, 0, 0.153], ["Mg", "4c", 0, 0.5, 0], ["Mg", "4e", 0, 0, 0.3551], ["Rh", "4d", 0, 0.5, 0.25]], "relaxed_in": "r²SCAN", "before_relaxation": {"source": "a calculated one from the Alexandria database", "space_group": "I4/mmm", "cell": {"a": 4.497, "c": 15.527}, "sites": [["Sc", "4e", 0, 0, 0.1525], ["Mg", "4c", 0, 0.5, 0], ["Mg", "4e", 0, 0, 0.3543], ["Rh", "4d", 0, 0.5, 0.25]]}}, "notes_on_the_results": {"notes": ["No lower state came from starting with parallel or opposed spins."]}, "run_times": {"relaxation_and_ground_state": ["The learned potential PET-MAD, first guess at the structure, which DFT may not use (8 atoms): 12 s on 4 vCPUs (Intel Xeon).", "r²SCAN single point, 10 runs: from 6 s (8 atoms, 243 k-points, light settings) to 30 s (16 atoms, 128 k-points, spin-polarised, light settings) on 4 vCPUs (AMD EPYC), summing to 2.4 min.", "r²SCAN single point, 2 runs (16 atoms, 128 k-points, spin-polarised, light settings): 11 to 13 s each on 16 vCPUs (AMD EPYC).", "r²SCAN relaxation (8 atoms, 243 k-points, 6 steps): 14 s on 4 vCPUs (AMD EPYC).", "r²SCAN relaxation (8 atoms, 576 k-points, 4 steps): 10 s on 16 vCPUs (AMD EPYC).", "r²SCAN single point with band energies (8 atoms, 288 k-points, bands at 172 k-points): 7 s on 16 vCPUs (AMD EPYC).", "Together these used 22 vCPU-minutes."]}}